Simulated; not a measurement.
{"material": "amorphous Sb₂₂Si₈Te₄₆.₉Se₂₃.₁", "family": "chalcogenide glasses", "design": {"Ge": 0, "As": 0, "Sb": 22, "Si": 8, "Ga": 0, "chalcogens": {"Te": 67, "Se": 33}}, "nominal_atomic_percent": {"Sb": 22, "Si": 8, "Te": 46.9, "Se": 23.1}, "method": "One small cell of this glass, which a learned potential quenched from the melt. r²SCAN-D3 in the DFT code relaxed the atoms without spin, in a cell whose volume the potential had set, and HSE06 was run on the result. A gap lies between a cell's highest filled and lowest empty levels at Γ. The gap without tail states leaves about four orbitals per hundred atoms out of each band. The formation energy is from the elements' crystals, with no correction. The quench is many orders of magnitude faster than any real melt's, and the glass has no hydrogen or pores, so a deposited film may be denser or lighter. This composition may crystallise or unmix when it is really melted. In tests r²SCAN-D3 lowered the potential's resting cells by 20 to 75 meV/atom, so the potential's structures are approximate. No glass with Sb and without Ge was compared with measurements. In such selenides this potential has given Sb four Se at 2.72 Å, where measured Ge–Ga–Sb–Se glasses have three at 2.58 Å, so this network may be its artefact.", "check_against_measurements": "None of these values has been checked against measurements.", "atoms_in_the_cell": {"Sb": 18, "Se": 19, "Si": 7, "Te": 38}, "shows_crystalline_order": false, "formation_energy_ev_per_atom": -0.08, "r2scan_gap_ev": 0.441, "r2scan_gap_without_tail_states_ev": 1.151, "hse06_gap_ev": 0.725, "hse06_gap_without_tail_states_ev": 1.493, "relaxation": {"converged": true, "steps": 21, "energy_change_ev": -3.019, "largest_force_left_ev_per_angstrom": 0.071}, "structure_from_the_learned_potential": {"cubic_cell_side_angstrom": 14.078, "positions_angstrom": {"Sb": [[13.036, 8.796, 6.471], [9.89, 5.147, 13.017], [8.054, 9.637, 9.922], [4.587, 12.3, 1.86], [6.526, 0.027, 7.104], [7.937, 6.26, 1.851], [4.602, 3.899, 7.337], [8.682, 12.961, 12.536], [13.111, 11.492, 11.589], [9.062, 13.446, 3.936], [12.694, 11.589, 2.006], [10.97, 2.287, 1.144], [3.302, 10.511, 10.362], [4.637, 8.646, 4.681], [0.33, 5.639, 10.704], [3.489, 1.455, 10.31], [7.634, 3.41, 4.754], [6.386, 9.6, 13.254]], "Se": [[1.072, 1.88, 0.296], [8.96, 0.634, 6.268], [12.321, 7.189, 10.463], [1.938, 7.306, 11.906], [6.208, 4.978, 3.252], [3.55, 5.467, 5.431], [10.431, 10.223, 1.943], [10.287, 2.578, 12.723], [1.862, 12.966, 2.422], [7.079, 10.512, 7.425], [0.037, 13.726, 10.42], [11.971, 7.716, 4.28], [10.819, 4.835, 1.607], [13.682, 4.804, 13.069], [8.319, 8.494, 4.478], [3.579, 8.89, 7.121], [3.874, 5.856, 9.012], [10.508, 10.911, 5.737], [7.433, 4.923, 13.763]], "Si": [[2.146, 1.088, 2.168], [1.028, 6.423, 13.791], [10.419, 9.344, 4.027], [2.866, 6.753, 7.178], [8.834, 9.481, 6.485], [2.902, 3.264, 0.126], [0.868, 12.479, 8.718]], "Te": [[8.518, 5.138, 10.279], [5.949, 7.922, 10.791], [5.004, 11.43, 4.544], [10.889, 11.492, 9.597], [9.11, 8.873, 12.626], [7.244, 5.149, 7.017], [2.619, 5.456, 1.418], [7.25, 1.307, 12.828], [3.772, 3.867, 11.95], [5.675, 7.947, 1.432], [5.313, 1.692, 5.138], [4.503, 1.925, 1.593], [2.001, 8.332, 3.507], [13.784, 13.088, 6.573], [0.352, 6.367, 7.159], [0.592, 10.006, 9.265], [13.521, 3.823, 3.629], [10.565, 3.631, 9.195], [9.931, 13.969, 10.127], [6.153, 1.882, 9.289], [11.851, 13.834, 3.606], [2.048, 2.559, 8.107], [0.725, 10.408, 4.903], [3.425, 10.142, 0.32], [6.392, 11.954, 11.052], [9.746, 7.864, 8.175], [2.102, 11.915, 12.586], [11.611, 2.615, 5.362], [13.985, 8.279, 0.991], [4.819, 13.984, 12.974], [10.933, 5.031, 6.848], [11.897, 13.067, 13.776], [12.635, 1.305, 7.768], [3.392, 12.682, 8.508], [8.362, 1.542, 2.13], [12.268, 8.522, 12.701], [1.527, 2.211, 4.365], [7.391, 11.647, 1.191]]}}, "structure_relaxed_by_dft": {"cubic_cell_side_angstrom": 14.078, "positions_angstrom": {"Sb": [[12.989, 8.966, 6.759], [9.877, 5.039, 13.097], [7.901, 9.713, 9.785], [5.004, 12.48, 1.92], [6.494, 0.199, 7.085], [7.575, 6.207, 1.565], [4.73, 3.995, 7.299], [8.924, 12.881, 12.498], [13.107, 11.598, 11.52], [8.862, 13.255, 4.288], [12.385, 11.493, 1.996], [10.834, 2.263, 1.77], [3.572, 10.778, 10.533], [4.424, 8.662, 4.441], [0.254, 5.912, 10.85], [3.387, 1.349, 10.115], [7.939, 3.235, 4.296], [6.227, 9.674, 13.463]], "Se": [[0.492, 1.895, 0.046], [9.012, 0.62, 6.488], [12.404, 7.713, 10.619], [2.035, 7.441, 12.067], [6.156, 4.726, 3.124], [3.488, 5.538, 5.423], [10.441, 9.641, 1.922], [10.669, 2.544, 13.254], [1.143, 12.867, 2.152], [7.02, 10.232, 7.289], [0.412, 0.117, 10.164], [12.132, 7.548, 4.626], [10.109, 4.63, 2.551], [13.46, 5.249, 13.284], [8.395, 8.013, 4.529], [3.46, 9.001, 6.88], [4.017, 6.058, 9.024], [10.406, 10.636, 5.684], [7.328, 4.723, 13.516]], "Si": [[1.578, 0.872, 1.771], [1.038, 6.637, 13.954], [10.442, 8.975, 4.073], [2.931, 6.825, 7.201], [8.799, 9.147, 6.488], [2.377, 3.203, 13.951], [1.068, 12.708, 8.617]], "Te": [[9.116, 4.413, 10.422], [6.503, 7.496, 10.919], [4.472, 11.474, 4.482], [11.031, 11.681, 9.546], [8.654, 8.323, 12.54], [7.932, 4.765, 6.979], [2.378, 5.208, 1.479], [7.7, 1.341, 12.903], [3.144, 3.863, 11.698], [5.132, 7.709, 1.108], [5.44, 1.829, 5.016], [4.064, 1.66, 1.101], [1.583, 8.125, 3.719], [0.295, 13.347, 6.307], [0.381, 6.586, 7.499], [0.642, 10.301, 9.322], [13.799, 4.053, 3.603], [11.566, 4.079, 9.263], [10.195, 0.105, 10.331], [6.201, 1.909, 9.337], [11.644, 13.431, 3.89], [2.341, 2.613, 7.796], [0.53, 10.5, 4.947], [3.405, 10.599, 0.502], [6.368, 12.01, 10.719], [9.948, 7.812, 8.314], [2.323, 12.288, 12.618], [11.781, 2.697, 5.175], [0.261, 8.638, 1.203], [5.172, 0.116, 12.962], [10.574, 5.338, 6.761], [11.583, 13.092, 13.841], [12.778, 1.426, 7.464], [3.586, 12.612, 8.397], [8.231, 1.041, 2.202], [12.318, 9.056, 12.772], [1.756, 2.286, 3.908], [7.491, 11.361, 1.323]]}}, "run_times": ["a learned potential's quench at 0.5 K/ps in LAMMPS, 4 melts to a run, 4 runs (399 to 401 atoms): 5,829 to 6,168 s each on 4 vCPUs (AMD EPYC).", "a learned potential's quench of 6 small cells in LAMMPS (81 atoms): 359 s on 4 vCPUs (AMD EPYC).", "r²SCAN-D3 relaxation, 6 runs (80 to 83 atoms): 243 to 746 s each on 16 vCPUs (AMD EPYC, Intel Xeon).", "r²SCAN-D3 single point, 6 runs (80 to 83 atoms): 10 to 30 s each on 16 vCPUs (AMD EPYC, Intel Xeon).", "HSE06 single point, 6 runs (80 to 83 atoms): 42 to 90 s each on 16 vCPUs (AMD EPYC, Intel Xeon)."]}